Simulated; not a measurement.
{"formula": "CuCr2S4", "space_group": "Fd-3m", "property": "phonon spectrum", "method": {"name": "harmonic phonons by finite displacements in r²SCAN", "program": "The DFT code for the forces and phonopy 4.13 for the interpolation, with our own scripts for the force constants and sums", "known_error": "In our tests on crystals that r²SCAN makes magnetic metals, the highest optical frequency at Γ, without any longitudinal shift, was typically 4% from the measured one and at worst 19% (12 crystals), but it gave a stable ferromagnet (hcp Co) a large imaginary mode in two programs."}, "notes": ["The force constants are from frozen waves at 3 distinct wavevectors, on a superlattice that is at least 13 Å across.", "The electrons are smeared by 0.15 eV, which weakens any anomaly that comes from the Fermi surface.", "The sums over the modes are given whether or not the crystal survives to each temperature, and leave out anharmonicity, thermal expansion, the electrons' part and the spins' part.", "The k-points can move a metal's low modes far: in our tests a denser mesh raised one by half in one metal, and made a large imaginary one real in another.", "An instability that the Fermi surface causes between the calculated wavevectors could be missed, as could a weak one to a uniform strain.", "The Debye temperature is that of a Debye spectrum with the same mean frequency, and can lie far from the usual one, which rests on the sound waves.", "The dispersion's lines are in the reciprocal axes of the conventional cell, and run from Γ up to the wave that doubles the primitive cell. A point with * is interpolated, which is least sure for the lowest branches, and can make a real mode imaginary.", "The remaining notes are on the crystal's structure and ground state.", "Without a U, r²SCAN can turn an insulating sulfide or selenide with moments into a metal, as r²SCAN did GaV₄S₈ in our tests, though most such metals had no gap in HSE06 either.", "r²SCAN can give a metal moments that are too large, or that the real one lacks, and can choose the wrong order."], "structure": {"origin_choice": 2, "cell": {"a": 9.837}, "sites": [["Cu", "8a", 0.125, 0.125, 0.125], ["Cr", "16d", 0.5, 0.5, 0.5], ["S", "32e", 0.2573, 0.2573, 0.2573]], "relaxed_in": "r²SCAN", "starting_structure": "a measured one from the Crystallography Open Database"}, "values": {"has_imaginary_modes": false, "highest_frequency_cm-1": 384, "optical_frequencies_at_gamma_cm-1": [121, 121, 121, 133, 133, 133, 141, 141, 141, 186, 186, 224, 224, 224, 242, 242, 242, 248, 248, 251, 281, 281, 281, 286, 286, 286, 286, 286, 286, 292, 292, 339, 339, 339, 352, 352, 352, 384, 384], "frequencies_at_zone_boundary_cm-1": {"L": [75, 75, 99, 99, 118, 118, 128, 130, 139, 166, 168, 168, 170, 181, 181, 203, 203, 232, 248, 248, 255, 265, 265, 268, 268, 269, 285, 285, 289, 289, 296, 296, 299, 303, 337, 337, 345, 348, 348, 361, 377, 381], "X": [88, 88, 105, 105, 128, 128, 128, 128, 163, 163, 165, 165, 166, 166, 188, 188, 206, 206, 247, 247, 269, 269, 276, 276, 277, 277, 286, 286, 289, 289, 297, 297, 304, 304, 338, 338, 345, 345, 363, 363, 364, 364]}, "dispersion_cm-1": {"(ζ, 0, 0)": {"ζ = 0": [0, 0, 0, 121, 121, 121, 133, 133, 133, 141, 141, 141, 186, 186, 224, 224, 224, 242, 242, 242, 248, 248, 251, 281, 281, 281, 286, 286, 286, 286, 286, 286, 292, 292, 339, 339, 339, 352, 352, 352, 384, 384], "ζ = 1/2*": [54, 54, 99, 120, 120, 124, 126, 126, 128, 148, 151, 151, 178, 189, 208, 208, 212, 232, 244, 246, 257, 257, 258, 279, 279, 284, 284, 284, 287, 290, 291, 291, 291, 300, 336, 336, 345, 352, 352, 355, 377, 381], "ζ = 1": [88, 88, 105, 105, 128, 128, 128, 128, 163, 163, 165, 165, 166, 166, 188, 188, 206, 206, 247, 247, 269, 269, 276, 276, 277, 277, 286, 286, 289, 289, 297, 297, 304, 304, 338, 338, 345, 345, 363, 363, 364, 364]}, "(ζ, ζ, 0)": {"ζ = 0": [0, 0, 0, 121, 121, 121, 133, 133, 133, 141, 141, 141, 186, 186, 224, 224, 224, 242, 242, 242, 248, 248, 251, 281, 281, 281, 286, 286, 286, 286, 286, 286, 292, 292, 339, 339, 339, 352, 352, 352, 384, 384], "ζ = 1/2*": [73, 77, 103, 116, 118, 123, 125, 130, 139, 140, 150, 172, 173, 190, 195, 200, 203, 225, 250, 252, 253, 257, 267, 268, 275, 283, 285, 287, 289, 289, 291, 296, 299, 301, 338, 340, 341, 344, 354, 362, 373, 380], "ζ = 1": [88, 88, 105, 105, 128, 128, 128, 128, 163, 163, 165, 165, 166, 166, 188, 188, 206, 206, 247, 247, 269, 269, 276, 276, 277, 277, 286, 286, 289, 289, 297, 297, 304, 304, 338, 338, 345, 345, 363, 363, 364, 364]}, "(ζ, ζ, ζ)": {"ζ = 0": [0, 0, 0, 121, 121, 121, 133, 133, 133, 141, 141, 141, 186, 186, 224, 224, 224, 242, 242, 242, 248, 248, 251, 281, 281, 281, 286, 286, 286, 286, 286, 286, 292, 292, 339, 339, 339, 352, 352, 352, 384, 384], "ζ = 1/4*": [45, 45, 89, 118, 118, 121, 121, 127, 135, 137, 153, 153, 186, 186, 212, 212, 212, 239, 247, 247, 248, 255, 255, 276, 278, 278, 285, 285, 286, 286, 291, 293, 293, 296, 338, 338, 340, 350, 350, 359, 379, 383], "ζ = 1/2": [75, 75, 99, 99, 118, 118, 128, 130, 139, 166, 168, 168, 170, 181, 181, 203, 203, 232, 248, 248, 255, 265, 265, 268, 268, 269, 285, 285, 289, 289, 296, 296, 299, 303, 337, 337, 345, 348, 348, 361, 377, 381]}}, "density_of_states": {"bin_width_cm-1": 20, "percent_of_modes": [0, 0, 1, 2, 3, 6, 10, 5, 5, 5, 5, 1, 8, 9, 18, 3, 5, 7, 6, 1]}, "mean_frequency_cm-1": 236, "mean_frequency_by_element_cm-1": {"Cu": 151, "Cr": 213, "S": 270}, "debye_temperature_of_the_mean_frequency_K": 453, "widest_gap_cm-1": 30, "branch_groups": [{"branches": 34, "range_cm-1": [0, 306], "kinetic_energy_percent": {"S": 51, "Cr": 32, "Cu": 17}}, {"branches": 8, "range_cm-1": [336, 384], "kinetic_energy_percent": {"S": 83, "Cr": 14}}], "zero_point_energy_meV_per_atom": 44.0, "vibrational_free_energy_meV_per_atom": {"50 K": 44, "100 K": 42, "200 K": 30, "298 K": 8, "600 K": -99, "1000 K": -300}, "vibrational_entropy_J_per_K_mol_atoms": {"50 K": 1.4, "100 K": 6.2, "200 K": 17.0, "298 K": 25.3, "600 K": 41.7, "1000 K": 54.2}, "isochoric_heat_capacity_J_per_K_mol_atoms": {"50 K": 3.5, "100 K": 11.1, "200 K": 19.4, "298 K": 22.2, "600 K": 24.2, "1000 K": 24.7}, "isochoric_specific_heat_at_298_K_J_per_g_K": 0.524, "mean_on_site_force_constant_N_per_m": {"Cu": 99, "Cr": 159, "S": 149}, "rms_displacement_along_one_axis_at_298_K_Å": {"Cu": 0.089, "Cr": 0.079, "S": 0.08}, "rms_displacement_along_one_axis_at_0_K_Å": {"Cu": 0.045, "Cr": 0.043, "S": 0.048}}, "ground_state": {"method": "r²SCAN", "program": "dft", "energy_above_hull_meV_per_atom": 0, "magnetic_order": "ferromagnetic"}, "notes_on_the_results": {"notes": ["The zone's boundary is listed only where a wave doubles the cell. The softest mode there has 43% of its kinetic energy on S, 39% on Cr and 17% on Cu, and moves the atoms mostly across the wavevector.", "The forces are those of its calculated ferromagnetic order at 0 K."]}, "run_times": {"this_property": ["r²SCAN single point, 15 runs (spin-polarised): from 12 s (14 atoms, 8×8×8 k-mesh) to 8.2 min (28 atoms, 256 k-points) on 16 vCPUs, summing to 43 min.", "phonopy, phonon spectrum and thermal properties from given force constants (14 atoms): 2 s on 4 vCPUs (AMD EPYC).", "phonopy, phonon density of states from given force constants (14 atoms): 2 s on 4 vCPUs (AMD EPYC).", "phonopy, phonon dispersion from given force constants (14 atoms): 2 s on 4 vCPUs (AMD EPYC).", "Together these used 11 vCPU-hours."]}}